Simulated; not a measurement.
{"formula": "K2TlRhCl8", "space_group": "P2/m", "property": "spin–orbit splittings at the band edges", "method": {"name": "r²SCAN with spin–orbit coupling", "program": "dft", "known_error": "In our tests on 11 semiconductors with no atom heavier than tellurium, r²SCAN's split-off energies were typically 5% under the measured ones (in Carrier and Wei, arXiv:cond-mat/0403409), while its gaps are usually too narrow, and its spin splittings have had only one test against measurement (Sakano et al., arXiv:1205.3005)."}, "notes": ["The bands, and so the gap, were made self-consistent with spin–orbit coupling, with no atom moved.", "The crystal has an inversion, which with time reversal keeps every level twofold, so no band's spins are split.", "Coordinates of k are in the reciprocal axes of the conventional cell.", "The remaining notes are on the crystal's structure and ground state.", "In our tests on compounds of Rh, Ir, Pd, Pt or Au with oxygen or a halogen, the gap in r²SCAN+rVV10 was typically 30 to 50% narrower than HSE06's, which may itself be too wide."], "values": {"r²SCAN_gap_without_the_coupling_eV": 1.42, "r²SCAN_gap_with_the_coupling_eV": 1.42, "valence_top_at": "zone-boundary point k = (0.5, 0, 0.5)", "conduction_bottom_at": "Γ", "valence_spin_splitting_meV": 0, "valence_spin_splitting_coefficient_α_eV_Å": 0, "conduction_spin_splitting_meV": 0, "conduction_spin_splitting_coefficient_α_eV_Å": 0}, "structure": {"cell": {"a": 5.927, "b": 7.735, "c": 7.148, "beta": 89.5}, "sites": [["K", "2i", 0, 0.2652, 0], ["Tl", "1g", 0.5, 0, 0.5], ["Rh", "1h", 0.5, 0.5, 0.5], ["Cl", "2m", 0.288, 0, 0.1976], ["Cl", "2n", 0.3156, 0.5, 0.2113], ["Cl", "4o", 0.2599, 0.2811, 0.612]], "relaxed_in": "r²SCAN+rVV10", "starting_structure": "a calculated one from the Alexandria database"}, "ground_state": {"method": "r²SCAN+rVV10", "program": "dft", "energy_above_hull_meV_per_atom": 84, "magnetic_order": "none"}, "notes_on_the_results": {"notes": ["Without the coupling, neither edge is a threefold level that lies clear of the other bands, so no split-off energy is given."]}, "run_times": {"this_property": ["r²SCAN single point, 2 runs (12 atoms): 14 s (36 k-points) and 23 s (120 k-points) on 4 vCPUs (Intel Xeon).", "r²SCAN single point with band energies (12 atoms, 36 k-points, bands at 74 k-points): 10 s on 16 vCPUs (Intel Xeon).", "r²SCAN single point with band energies (12 atoms, 36 k-points, bands at 20 k-points): 16 s on 4 vCPUs (Intel Xeon).", "r²SCAN+SOC single point with band energies (12 atoms, 36 k-points, with a search for the band edges over many further k-points): 16 s on 16 vCPUs (Intel Xeon).", "Together these used 10 vCPU-minutes."]}}